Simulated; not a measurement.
{"formula": "MgNiAu2O6", "space_group": "C2/c", "property": "magnetic ground state among collinear orders", "method": {"name": "r²SCAN+U (U = 2.4 eV on Ni)", "program": "dft", "known_error": "On oxides and halides with a U in our tests, it told rightly whether a magnet has a net moment or is an antiferromagnet in 158 of 184, missed measured ordered moments by 0.3 μB on average, and gave an order to 10 of 11 that really have none. Its competing phases and elements may have used any of our builds. Put on one zero, their energies agreed within 0.13 meV per atom in nine of ten, but about one magnetic run in fifty ended in another state."}, "notes": ["The moments are spins alone, and a site's is that within a sphere whose radius is about 0.4 of its atom's shortest bond.", "A label such as O1 counts that element's sites, in the structure's order.", "The values with spin–orbit coupling rest on a further run, with no atom moved and the spins started along c. All the others leave it out.", "The polarisation is averaged over about 0.1 eV."], "caution": "Some of these results are doubtful; see the notes after them.", "structure": {"cell": {"a": 9.96, "b": 9.462, "c": 4.948, "beta": 90.96}, "sites": [["Mg", "4e", 0, 0.1083, 0.25], ["Ni", "4e", 0, 0.5952, 0.25], ["Au", "8f", 0.2507, 0.1471, 0.7307], ["O", "8f", 0.1107, 0.0584, 0.9293], ["O", "8f", 0.1064, 0.4451, 0.0677], ["O", "8f", 0.1118, 0.2546, 0.5071]], "relaxed_in": "r²SCAN+U (U = 2.4 eV on Ni)", "starting_structure": "a calculated one from the Alexandria database"}, "values": {"magnetic_order": "ferrimagnetic", "kind_of_order_is_decided_in_this_method": true, "net_moment_μB_per_formula_unit": 0.0, "site_moments_μB": {"Ni": 1.42, "Au": -0.12, "O1": -0.35, "O2": -0.19}, "spin_polarisation_at_fermi_level_percent": 100, "whole_band_gap_of_the_insulating_spin_eV": 2.05, "with_spin_orbit": {"sizes_of_spin_moments_μB": {"Ni": 1.42, "O": {"from": 0.01, "to": 0.34}}}, "without_it_on_the_same_k_points": {"sizes_of_spin_moments_μB": {"Ni": 1.42, "O": {"from": 0.01, "to": 0.35}}}, "list_of_orders": [{"order": "parallel spins on Ni", "energy_meV_per_magnetic_atom": -31}, {"order": "spins opposed in none of the Ni–Ni pairs at 3.05 Å and all at 6.25 Å", "energy_meV_per_magnetic_atom": -14.7}, {"order": "parallel spins", "energy_meV_per_magnetic_atom": 0}, {"order": "spins opposed in none of the Ni–Ni pairs at 3.05 Å and half at 6.25 Å", "energy_meV_per_magnetic_atom": 27}, {"order": "spins opposed in all of the Ni–Ni pairs at 3.05 Å and none at 6.25 Å", "energy_meV_per_magnetic_atom": 112}]}, "ground_state": {"method": "r²SCAN+U", "program": "dft", "energy_above_hull_meV_per_atom": 136}, "notes_on_the_results": {"notes": ["By their coarse meshes of k-points, the list's energies can be several meV off.", "The sites' moments are cancelled by an opposed spin that is spread over the other atoms and between them.", "This is the lowest state found from 15 collinear starts. The list's distances and energies, per Ni, are from rougher runs with fewer k-points, on the structure relaxed from parallel spins. With the two compared states relaxed and with the full k-points, the best other state whose large spins aren't parallel lies 17.2 meV per Ni higher. The list leaves out further states, from +40 up.", "The electrons with a U may settle in several states, and this is the lowest that a search found in this cell.", "It is a half-metal, with its gap in the spin of the negative moments.", "The crystal comes out as a metal with its U, which suits insulators: a U favours moments, and an order of charges or orbitals that would open a gap can be missed."]}}